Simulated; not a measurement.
{"formula": "MgSn(SO4)2", "space_group": "C2/m", "property": "relaxed structure and formation energy", "method": {"name": "r²SCAN", "program": "dft", "known_error": "On oxides and halides in our tests, it missed measured formation enthalpies by 0.07 eV per atom and volumes by 1% on average. Its competing phases and elements may have used any of our builds. Put on one zero, their energies agreed within 0.13 meV per atom in nine of ten, but about one magnetic run in fifty ended in another state."}, "notes": ["The values with spin–orbit coupling rest on a further run, with no atom moved. All the others leave it out.", "The hull is built from a list of measured and predicted phases of these elements, in the same method. Most of those were relaxed by a learned potential and then loosely by DFT, which in a few left the potential's cell as it was.", "A label such as O1 counts that element's sites, in the structure's order.", "Through its 6 O, Mg shares edges with 2 Sn, and corners with 6 S. Through its 6 O, Sn shares edges with 2 Mg, and corners with 6 S. Through its 4 O, S shares corners with 3 Mg and 3 Sn.", "Our list of phases has no other structure of this formula, so none was compared.", "The gap in r²SCAN is typically 20 to 30% too narrow, by our tests."], "caution": "Some of these results are doubtful; see the notes after them.", "values": {"formation_energy_eV_per_atom": -1.776, "energy_above_hull_meV_per_atom": 51, "cohesive_energy_eV_per_atom": 4.58, "band_gap_eV": 4.55, "gap_is_direct": false, "least_direct_gap_eV": 4.78, "density_g_per_cm3": 3.55, "volume_Å3_per_atom": 13.05, "magnetic_order": "none", "formation_energy_with_spin_orbit_eV_per_atom": -1.773, "band_gap_with_spin_orbit_eV": 4.48, "least_direct_gap_with_spin_orbit_eV": 4.7, "dimensions_of_bonding": 3, "is_polar": false, "nearest_neighbours_Å": {"S–O": 1.45, "Mg–O": 2.0, "Sn–O": 2.57}, "neighbours": {"Mg": "6 O (2 at 2.00 and 4 at 2.09 Å) [MgO₆ octahedron, angles 84 to 96°]", "Sn": "6 O at 2.57 Å", "S": "4 O (1 at 1.45, 1 at 1.48 and 2 at 1.49 Å)", "O1": "1 S at 1.45 Å and 1 Mg at 2.00 Å", "O2": "1 S at 1.48 Å and 1 Sn at 2.57 Å (S–O–Sn 129°)", "O3": "1 S at 1.49 Å, 1 Mg at 2.09 Å and 1 Sn at 2.57 Å"}, "shortest_distances_of_other_pairs_Å": {"Mg–Sn": 3.67}, "lowest_mixture_of_other_formulas": [{"formula": "MgSn(SO4)3", "space_group": "R3c", "share_of_atoms": 0.472, "formation_energy_eV_per_atom": -1.71, "structure_is_from": "the Materials Project"}, {"formula": "MgSO4", "space_group": "Cmcm", "share_of_atoms": 0.333, "formation_energy_eV_per_atom": -2.123, "structure_is_from": "the Materials Project"}, {"formula": "SnO2", "space_group": "P4_2/mnm", "share_of_atoms": 0.167, "formation_energy_eV_per_atom": -1.869, "structure_is_from": "the Materials Project"}, {"formula": "S", "share_of_atoms": 0.028}], "energy_above_that_mixture_meV_per_atom": 51}, "structure": {"cell": {"a": 8.174, "b": 5.226, "c": 7.344, "beta": 92.96}, "sites": [["Mg", "2a", 0, 0, 0], ["Sn", "2c", 0, 0, 0.5], ["S", "4i", 0.3643, 0, 0.223], ["O", "4i", 0.2382, 0, 0.0764], ["O", "4i", 0.2991, 0, 0.4071], ["O", "8j", 0.0307, 0.2678, 0.7925]], "relaxed_in": "r²SCAN", "before_relaxation": {"source": "a calculated one from the Alexandria database", "space_group": "C2/m", "cell": {"a": 8.346, "b": 5.268, "c": 7.437, "beta": 92.2}, "sites": [["Mg", "2a", 0, 0, 0], ["Sn", "2c", 0, 0, 0.5], ["S", "4i", 0.3585, 0, 0.2251], ["O", "4i", 0.2337, 0, 0.0821], ["O", "4i", 0.2948, 0, 0.4093], ["O", "8j", 0.0378, 0.2679, 0.7921]]}}, "notes_on_the_results": {"notes": ["A learned potential took the relaxation's first steps, and DFT finished it. Its relaxation looked for no distortion of lower symmetry, except any that an order of spins or orbitals brings. A separate calculation of its harmonic phonons, in the same method, gave an imaginary mode. That may mean that the crystal would distort at 0 K. These values are for the structure as given.", "The formation energy is relative to hcp Mg, grey Sn, orthorhombic S₈ and O₂ molecules.", "No moments survive from a start with parallel spins.", "The band gap is indirect, from a point near k = (0.02, 0.42, 0.5) to the zone-boundary point k = (0.5, 0.5, 0). The least direct gap lies at the zone-boundary point k = (0.5, 0.5, 0). Here k is in the reciprocal axes of the conventional cell."]}, "run_times": {"relaxation_and_ground_state": ["The learned potential PET-MAD, first guess at the structure, which DFT may not use (12 atoms): 11 s on 4 vCPUs (AMD EPYC).", "r²SCAN single point, 2 runs (12 atoms): 7 s (48 k-points) and 11 s (64 k-points, spin-polarised) on 4 vCPUs (AMD EPYC).", "r²SCAN relaxation (12 atoms, 64 k-points, 8 steps): 19 s on 4 vCPUs (AMD EPYC).", "r²SCAN relaxation (12 atoms, 256 k-points, 2 steps): 7 s on 16 vCPUs (AMD EPYC).", "r²SCAN single point with band energies (12 atoms, 63 k-points, bands at 125 k-points): 7 s on 16 vCPUs (AMD EPYC).", "r²SCAN single point with band energies, 2 runs (12 atoms, 63 k-points): 11 s (bands at 15 k-points) and 14 s (bands at 22 k-points) on 4 vCPUs (AMD EPYC).", "r²SCAN+SOC single point with band energies (12 atoms, 48 k-points, bands at 13 k-points): 12 s on 16 vCPUs (AMD EPYC).", "Together these used 12 vCPU-minutes."]}}